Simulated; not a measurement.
{"series": "Ions by the loss of X from HfCp2X2, in the gas", "what_changes": "the ligand X", "about": "These values are gathered from the members' own records, and the series may have further members that aren't given here. A pair of members is compared in the methods that have both. The methods disagree on it if two put it in opposite orders, each by more than any stated margin, and it's otherwise too close to tell if one is within that margin. Signs are counted likewise. A percentage is null where the mean size is within the margin. Agreement between methods doesn't show that they're right.", "quantities": [{"quantity": "the threshold at 0 K of dissociative attachment, with the electron on what is lost, in eV", "methods_and_checks": ["A threshold is the least energy that an electron has to bring for the parts at rest, with no barrier or resonance calculated, and a negative one means that the step gives out energy. Single points in PySCF, in a triple-zeta basis with diffuse functions (quadruple zeta for CCSD(T)), on ωB97X-D3(BJ) structures, with a shared spin–orbit shift and, unless the value is vertical, zero-point energy. A member may never have been made. Each ion has the lowest form that any start reached. Other isomers weren't searched for, and may lie lower. Thresholds of attachment aren't checked against measurements."], "members": [{"member": "e⁻ + HfCp2H2 → HfCp2H + H⁻ (X = H)", "ωB97M-V": 2.4, "PBE0-D3(BJ)": 2.42, "r²SCAN-D4": 2.37, "B2GP-PLYP-D3(BJ)": 2.59}, {"member": "e⁻ + HfCp2Me2 → HfCp2Me + CH3⁻ (X = Me)", "ωB97M-V": 2.9, "PBE0-D3(BJ)": 2.87, "r²SCAN-D4": 2.81, "B2GP-PLYP-D3(BJ)": 2.96}, {"member": "e⁻ + HfCp2F2 → HfCp2F + F⁻ (X = F)", "ωB97M-V": 2.94, "PBE0-D3(BJ)": 2.85, "r²SCAN-D4": 2.96, "B2GP-PLYP-D3(BJ)": 2.92}, {"member": "e⁻ + HfCp2Cl2 → HfCp2Cl + Cl⁻ (X = Cl)", "ωB97M-V": 1.08, "PBE0-D3(BJ)": 1.05, "r²SCAN-D4": 1.03, "B2GP-PLYP-D3(BJ)": 1.21}, {"member": "e⁻ + HfCp2Br2 → HfCp2Br + Br⁻ (X = Br)", "ωB97M-V": 0.67, "PBE0-D3(BJ)": 0.66, "r²SCAN-D4": 0.6, "B2GP-PLYP-D3(BJ)": 0.86}, {"member": "e⁻ + HfCp2(NH2)2 → HfCp2(NH2) + NH2⁻ (X = NH2, amido)", "ωB97M-V": 3.08, "PBE0-D3(BJ)": 3.03, "r²SCAN-D4": 2.99, "B2GP-PLYP-D3(BJ)": 3.11}, {"member": "e⁻ + HfCp2(OH)2 → HfCp2(OH) + OH⁻ (X = OH, hydroxo)", "ωB97M-V": 3.15, "PBE0-D3(BJ)": 3.08, "r²SCAN-D4": 3.12, "B2GP-PLYP-D3(BJ)": 3.13}, {"member": "e⁻ + HfCp2(OMe)2 → HfCp2(OMe) + OCH3⁻ (X = OMe, methoxo)", "ωB97M-V": 2.85, "PBE0-D3(BJ)": 2.7, "r²SCAN-D4": 2.72, "B2GP-PLYP-D3(BJ)": 2.91}], "agreement": {"margin": 0.05, "all methods": {"on_each_member's_sign": {"agree": 8, "disagree": 0}, "on_each_pair's_order": {"agree": 23, "disagree": 0, "too_close_to_tell": 5}}, "PBE0-D3(BJ) against ωB97M-V": {"on_each_member's_sign": {"agree": 8, "disagree": 0}, "on_each_pair's_order": {"agree": 25, "disagree": 0, "too_close_to_tell": 3}, "mean_difference": -0.0512, "mean_absolute_difference_as_percent_of_the_mean_size": 2.4, "mean_absolute_difference_in_changes_between_members_as_percent_of_their_mean_size": 6.0}, "r²SCAN-D4 against ωB97M-V": {"on_each_member's_sign": {"agree": 8, "disagree": 0}, "on_each_pair's_order": {"agree": 25, "disagree": 0, "too_close_to_tell": 3}, "mean_difference": -0.0587, "mean_absolute_difference_as_percent_of_the_mean_size": 2.7, "mean_absolute_difference_in_changes_between_members_as_percent_of_their_mean_size": 5.3}, "B2GP-PLYP-D3(BJ) against ωB97M-V": {"on_each_member's_sign": {"agree": 8, "disagree": 0}, "on_each_pair's_order": {"agree": 24, "disagree": 0, "too_close_to_tell": 4}, "mean_difference": 0.0775, "mean_absolute_difference_as_percent_of_the_mean_size": 3.7, "mean_absolute_difference_in_changes_between_members_as_percent_of_their_mean_size": 9.7}}}, {"quantity": "the threshold at 0 K of dissociative ionisation, in eV", "methods_and_checks": ["A threshold is the least energy that an electron has to bring for the parts at rest, with no barrier or resonance calculated, and a negative one means that the step gives out energy. Single points in PySCF, in a triple-zeta basis with diffuse functions (quadruple zeta for CCSD(T)), on ωB97X-D3(BJ) structures, with a shared spin–orbit shift and, unless the value is vertical, zero-point energy. A member may never have been made. Each ion has the lowest form that any start reached. Other isomers weren't searched for, and may lie lower. The check that follows covers only the members that are marked as within it. On 16 measured thresholds of dissociative ionisation (of halomethanes, three hydrides and three carbonyls), ωB97M-V is off by a mean of 0.25 eV (2.1%), which passes the limit of 3% that was set beforehand, as do its trends."], "members": [{"member": "e⁻ + HfCp2H2 → HfCp2H⁺ + H + 2 e⁻ (X = H)", "ωB97M-V": 8.81, "PBE0-D3(BJ)": 8.67, "r²SCAN-D4": 8.83, "B2GP-PLYP-D3(BJ)": 8.74}, {"member": "e⁻ + HfCp2Me2 → HfCp2Me⁺ + CH3 + 2 e⁻ (X = Me)", "ωB97M-V": 8.51, "PBE0-D3(BJ)": 8.39, "r²SCAN-D4": 8.37, "B2GP-PLYP-D3(BJ)": 8.47}, {"member": "e⁻ + HfCp2F2 → HfCp2F⁺ + F + 2 e⁻ (X = F)", "ωB97M-V": 12.06, "PBE0-D3(BJ)": 11.89, "r²SCAN-D4": 12.17, "B2GP-PLYP-D3(BJ)": 12.05}, {"member": "e⁻ + HfCp2Cl2 → HfCp2Cl⁺ + Cl + 2 e⁻ (X = Cl)", "ωB97M-V": 10.55, "PBE0-D3(BJ)": 10.48, "r²SCAN-D4": 10.6, "B2GP-PLYP-D3(BJ)": 10.58}, {"member": "e⁻ + HfCp2Br2 → HfCp2Br⁺ + Br + 2 e⁻ (X = Br)", "ωB97M-V": 9.8, "PBE0-D3(BJ)": 9.84, "r²SCAN-D4": 9.93, "B2GP-PLYP-D3(BJ)": 9.96}, {"member": "e⁻ + HfCp2(NH2)2 → HfCp2(NH2)⁺ + NH2 + 2 e⁻ (X = NH2, amido)", "ωB97M-V": 9.02, "PBE0-D3(BJ)": 8.87, "r²SCAN-D4": 8.93, "B2GP-PLYP-D3(BJ)": 9.01}, {"member": "e⁻ + HfCp2(OH)2 → HfCp2(OH)⁺ + OH + 2 e⁻ (X = OH, hydroxo)", "ωB97M-V": 10.31, "PBE0-D3(BJ)": 10.16, "r²SCAN-D4": 10.34, "B2GP-PLYP-D3(BJ)": 10.33}, {"member": "e⁻ + HfCp2(OMe)2 → HfCp2(OMe)⁺ + OCH3 + 2 e⁻ (X = OMe, methoxo)", "ωB97M-V": 9.7, "PBE0-D3(BJ)": 9.5, "r²SCAN-D4": 9.63, "B2GP-PLYP-D3(BJ)": 9.77}], "agreement": {"margin": 0.05, "all methods": {"on_each_member's_sign": {"agree": 8, "disagree": 0}, "on_each_pair's_order": {"agree": 28, "disagree": 0}}, "PBE0-D3(BJ) against ωB97M-V": {"on_each_member's_sign": {"agree": 8, "disagree": 0}, "on_each_pair's_order": {"agree": 28, "disagree": 0}, "mean_difference": -0.12, "mean_absolute_difference_as_percent_of_the_mean_size": 1.3, "mean_absolute_difference_in_changes_between_members_as_percent_of_their_mean_size": 6.1}, "r²SCAN-D4 against ωB97M-V": {"on_each_member's_sign": {"agree": 8, "disagree": 0}, "on_each_pair's_order": {"agree": 28, "disagree": 0}, "mean_difference": 0.005, "mean_absolute_difference_as_percent_of_the_mean_size": 0.8, "mean_absolute_difference_in_changes_between_members_as_percent_of_their_mean_size": 8.7}, "B2GP-PLYP-D3(BJ) against ωB97M-V": {"on_each_member's_sign": {"agree": 8, "disagree": 0}, "on_each_pair's_order": {"agree": 28, "disagree": 0}, "mean_difference": 0.0188, "mean_absolute_difference_as_percent_of_the_mean_size": 0.5, "mean_absolute_difference_in_changes_between_members_as_percent_of_their_mean_size": 6.2}}}, {"quantity": "the threshold at 0 K of dissociative attachment, with the electron on what remains, in eV", "methods_and_checks": ["A threshold is the least energy that an electron has to bring for the parts at rest, with no barrier or resonance calculated, and a negative one means that the step gives out energy. Single points in PySCF, in a triple-zeta basis with diffuse functions (quadruple zeta for CCSD(T)), on ωB97X-D3(BJ) structures, with a shared spin–orbit shift and, unless the value is vertical, zero-point energy. A member may never have been made. Each ion has the lowest form that any start reached. Other isomers weren't searched for, and may lie lower. Thresholds of attachment aren't checked against measurements."], "members": [{"member": "e⁻ + HfCp2H2 → HfCp2H⁻ + H (X = H)", "note": "The methods disagree on the spin of HfCp2H⁻: the singlet is lower in B2GP-PLYP-D3(BJ), by up to 0.05 eV. The relaxed HfCp2H⁻ is taken as the triplet in every method.", "ωB97M-V": 3.06, "PBE0-D3(BJ)": 2.75, "r²SCAN-D4": 2.73, "B2GP-PLYP-D3(BJ)": 2.95}, {"member": "e⁻ + HfCp2Me2 → HfCp2Me⁻ + CH3 (X = Me)", "ωB97M-V": 2.86, "PBE0-D3(BJ)": 2.68, "r²SCAN-D4": 2.52, "B2GP-PLYP-D3(BJ)": 2.69}, {"member": "e⁻ + HfCp2F2 → HfCp2F⁻ + F (X = F)", "ωB97M-V": 6.16, "PBE0-D3(BJ)": 5.93, "r²SCAN-D4": 6.08, "B2GP-PLYP-D3(BJ)": 6.03}, {"member": "e⁻ + HfCp2Cl2 → HfCp2Cl⁻ + Cl (X = Cl)", "ωB97M-V": 4.28, "PBE0-D3(BJ)": 4.18, "r²SCAN-D4": 4.16, "B2GP-PLYP-D3(BJ)": 4.24}, {"member": "e⁻ + HfCp2Br2 → HfCp2Br⁻ + Br (X = Br)", "ωB97M-V": 3.45, "PBE0-D3(BJ)": 3.46, "r²SCAN-D4": 3.42, "B2GP-PLYP-D3(BJ)": 3.55}, {"member": "e⁻ + HfCp2(OH)2 → HfCp2(OH)⁻ + OH (X = OH, hydroxo)", "ωB97M-V": 4.9, "PBE0-D3(BJ)": 4.67, "r²SCAN-D4": 4.71, "B2GP-PLYP-D3(BJ)": 4.79}, {"member": "e⁻ + HfCp2(OMe)2 → HfCp2(OMe)⁻ + OCH3 (X = OMe, methoxo)", "ωB97M-V": 4.36, "PBE0-D3(BJ)": 4.09, "r²SCAN-D4": 4.08, "B2GP-PLYP-D3(BJ)": 4.33}], "agreement": {"margin": 0.05, "all methods": {"on_each_member's_sign": {"agree": 7, "disagree": 0}, "on_each_pair's_order": {"agree": 20, "disagree": 1}}, "PBE0-D3(BJ) against ωB97M-V": {"on_each_member's_sign": {"agree": 7, "disagree": 0}, "on_each_pair's_order": {"agree": 20, "disagree": 1}, "mean_difference": -0.187, "mean_absolute_difference_as_percent_of_the_mean_size": 4.6, "mean_absolute_difference_in_changes_between_members_as_percent_of_their_mean_size": 9.3}, "r²SCAN-D4 against ωB97M-V": {"on_each_member's_sign": {"agree": 7, "disagree": 0}, "on_each_pair's_order": {"agree": 20, "disagree": 1}, "mean_difference": -0.196, "mean_absolute_difference_as_percent_of_the_mean_size": 4.7, "mean_absolute_difference_in_changes_between_members_as_percent_of_their_mean_size": 11.0}, "B2GP-PLYP-D3(BJ) against ωB97M-V": {"on_each_member's_sign": {"agree": 7, "disagree": 0}, "on_each_pair's_order": {"agree": 21, "disagree": 0}, "mean_difference": -0.07, "mean_absolute_difference_as_percent_of_the_mean_size": 2.4, "mean_absolute_difference_in_changes_between_members_as_percent_of_their_mean_size": 7.5}}}]}